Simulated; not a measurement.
{"formula": "Mn2CrGa", "space_group": "P4/mmm", "property": "orbital make-up of the electronic states", "method": {"name": "r²SCAN, with Löwdin's projections of the states", "program": "our DFT code", "known_error": "In our tests on 61 crystals, our DFT code and VASP agreed within 0.05 eV on a centre and 1 point on a share nine times in ten, but another choice of orbitals often changes a share by 10 to 60% of itself, and typically moves a centre by 0.1 eV, or by 0.3 for an early metal's d and 0.7 for a metal's p."}, "notes": ["Our DFT code projects the states on free atoms' orbitals, made orthogonal by Löwdin's method, and our own script averages over energy, so counts and shares are approximate.", "A shell's centre is the mean energy of the middle 80% of its filled states, over all its element's atoms, and its marks are the means around their 10% and 90% points. Its count includes its share of the bonds, so a formally empty shell has one too.", "Energies are from the Fermi level, and states are counted down to −12 eV, or −17 for Cr 3d, Ga 4s and Ga 4p. A shell may have gaps between its marks, so its centre is a mean and needn't be a level. Weight in a distant band can pull a mark far out, and the centre too.", "Densities of states are of both spins, and are converged to about 5%, except beside narrow peaks and in dips. Those at the Fermi level are averaged over about 0.1 eV, so beside a steep edge they take in its tail.", "The rest of the states lies in shells that aren't named, such as most elements' outer s, or in no orbital, as between the atoms. Most metals' empty p shells aren't projected on, so their neighbours' counts and shares take in part of that weight.", "The remaining notes are on the crystal's structure and ground state.", "r²SCAN puts the magnetic metals Cr, Fe and Co too low in energy beside many of their compounds, so one that has been made can seem unstable, most of all where that element is among its competing phases.", "r²SCAN can give a metal moments that are too large, or that the real one lacks, and can choose the wrong order.", "r²SCAN's large moments on Mn made several metals' volumes over 5% too large in our tests."], "structure": {"cell": {"a": 3.129, "c": 5.929}, "sites": [["Mn", "2g", 0, 0, 0.2451], ["Cr", "1c", 0.5, 0.5, 0], ["Ga", "1d", 0.5, 0.5, 0.5]], "relaxed_in": "r²SCAN", "starting_structure": "a calculated one from the Alexandria database"}, "values": {"filled_shells": {"Mn 3d": {"electrons_per_atom": 5.6, "centre_eV": -3.45, "lower_mark_eV": -4.7, "upper_mark_eV": -1.6}, "Cr 3d": {"electrons_per_atom": 5.0, "centre_eV": -2.65, "lower_mark_eV": -4.1, "upper_mark_eV": -0.9}, "Ga 4s": {"electrons_per_atom": 1.3, "centre_eV": -7.22, "lower_mark_eV": -9.9, "upper_mark_eV": -2.2}, "Ga 4p": {"electrons_per_atom": 2.8, "centre_eV": -3.73, "lower_mark_eV": -7.5, "upper_mark_eV": -1.0}}, "states_at_the_fermi_level_per_eV_per_atom": 0.52, "mean_states_per_eV_per_atom_in_ranges_from_the_fermi_level": {"−1.5 to 0 eV": 0.44, "−0.3 to 0 eV": 0.53, "0 to 0.3 eV": 0.56, "0 to 1.5 eV": 1.09}, "shares_at_the_fermi_level_percent": {"Cr 3d": 37, "Mn 3d": 33, "Ga 4p": 12, "Ga 4s": 5, "the rest": 14}, "states_at_the_fermi_level_per_eV_per_atom_of_its_element": {"Mn 3d": 0.34, "Cr 3d": 0.78, "Ga 4s": 0.097, "Ga 4p": 0.24}}, "ground_state": {"method": "r²SCAN", "program": "our DFT code", "energy_above_hull_meV_per_atom": 50, "magnetic_order": "ferrimagnetic"}, "notes_on_the_results": {"notes": ["Within 1.5 eV of the Fermi level the density of states, per eV and atom and averaged over about 0.1 eV, is highest (1.71) at +1.20 eV. Within 1.5 eV of the Fermi level it is lowest (0.32) at −0.75 eV.", "The remaining notes are on the crystal's structure and ground state.", "The crystal lies 50 meV per atom above another structure of this formula, one built by analogy with a form of Mn₂CrAl, in space group Fm-3m."]}, "run_times": {"this_property": ["Our DFT code, r²SCAN single point with density of states (4 atoms, 726 k-points, 4,851-point k-mesh for the density of states, spin-polarised): 54 s on 4 vCPUs (Intel Xeon)."]}}